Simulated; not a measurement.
{"formula": "LiCa2IO6", "space_group": "P2_1/c", "property": "spin–orbit splittings at the band edges", "method": {"name": "r²SCAN with spin–orbit coupling", "program": "dft", "known_error": "In our tests on 11 semiconductors with no atom heavier than tellurium, r²SCAN's split-off energies were typically 5% under the measured ones (in Carrier and Wei, arXiv:cond-mat/0403409), while its gaps are usually too narrow, and its spin splittings have had only one test against measurement (Sakano et al., arXiv:1205.3005)."}, "notes": ["The bands, and so the gap, were made self-consistent with spin–orbit coupling, with no atom moved.", "The crystal has an inversion, which with time reversal keeps every level twofold, so no band's spins are split.", "Coordinates of k are in the reciprocal axes of the conventional cell.", "The remaining notes are on the crystal's structure and ground state.", "The gap in r²SCAN is typically 20 to 30% too narrow, by our tests."], "structure": {"cell": {"a": 5.436, "b": 5.614, "c": 9.365, "beta": 124.93}, "sites": [["Li", "2a", 0, 0, 0], ["Ca", "4e", 0.2346, 0.0556, 0.7477], ["I", "2d", 0.5, 0, 0.5], ["O", "4e", 0.1767, 0.1861, 0.4574], ["O", "4e", 0.268, 0.7234, 0.4489], ["O", "4e", 0.3559, 0.0318, 0.2648]], "relaxed_in": "r²SCAN", "starting_structure": "a guess, made by putting other elements into another crystal's structure, and relaxing or resizing it with learned potentials"}, "values": {"r²SCAN_gap_without_the_coupling_eV": 3.85, "r²SCAN_gap_with_the_coupling_eV": 3.86, "valence_top_at": "zone-boundary point k = (0.5, 0, 0)", "conduction_bottom_at": "Γ", "valence_spin_splitting_meV": 0, "valence_spin_splitting_coefficient_α_eV_Å": 0, "conduction_spin_splitting_meV": 0, "conduction_spin_splitting_coefficient_α_eV_Å": 0}, "ground_state": {"method": "r²SCAN", "program": "dft", "energy_above_hull_meV_per_atom": 0, "magnetic_order": "none"}, "notes_on_the_results": {"notes": ["Without the coupling, neither edge is a threefold level that lies clear of the other bands, so no split-off energy is given."]}, "run_times": {"this_property": ["r²SCAN+SOC single point with band energies (20 atoms, 36 k-points, with a search for the band edges over many further k-points): 11 s on 16 vCPUs (AMD EPYC)."]}}